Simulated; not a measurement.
{"formula": "Na2BaCeSe4", "space_group": "P2/m", "property": "spin–orbit splittings at the band edges", "method": {"name": "r²SCAN with spin–orbit coupling", "program": "dft", "known_error": "In our tests on 11 semiconductors with no atom heavier than tellurium, r²SCAN's split-off energies were typically 5% under the measured ones (in Carrier and Wei, arXiv:cond-mat/0403409), while its gaps are usually too narrow, and its spin splittings have had only one test against measurement (Sakano et al., arXiv:1205.3005)."}, "notes": ["The bands, and so the gap, were made self-consistent with spin–orbit coupling, with no atom moved.", "The crystal has an inversion, which with time reversal keeps every level twofold, so no band's spins are split.", "Coordinates of k are in the reciprocal axes of the conventional cell.", "The remaining notes are on the crystal's structure and ground state.", "r²SCAN leaves the 4f electron of trivalent Ce at the Fermi level, which can make an insulator a metal. A partly filled 4f shell has several states in r²SCAN, and a calculation can end in one that is up to 0.1 eV per atom above the lowest."], "caution": "The crystal's structure or ground state is in some doubt; see the notes after the results.", "values": {"r²SCAN_gap_without_the_coupling_eV": 0.79, "r²SCAN_gap_with_the_coupling_eV": 0.65, "valence_top_at": "near k = (0.5, 0.04, −0.5)", "conduction_bottom_at": "near k = (0.25, 0.5, −0.17)", "valence_spin_splitting_meV": 0, "valence_spin_splitting_coefficient_α_eV_Å": 0, "conduction_spin_splitting_meV": 0, "conduction_spin_splitting_coefficient_α_eV_Å": 0}, "structure": {"cell": {"a": 7.253, "b": 4.373, "c": 7.756, "beta": 110.69}, "sites": [["Na", "1a", 0, 0, 0], ["Na", "1f", 0, 0.5, 0.5], ["Ba", "1e", 0.5, 0.5, 0], ["Ce", "1g", 0.5, 0, 0.5], ["Se", "2m", 0.2571, 0, 0.7139], ["Se", "2n", 0.2615, 0.5, 0.2772]], "relaxed_in": "r²SCAN+rVV10", "starting_structure": "a calculated one from the Alexandria database"}, "ground_state": {"method": "r²SCAN+rVV10", "program": "dft", "energy_above_hull_meV_per_atom": 62, "magnetic_order": "none"}, "notes_on_the_results": {"notes": ["Without the coupling, neither edge is a threefold level that lies clear of the other bands, so no split-off energy is given.", "The remaining notes are on the crystal's structure and ground state.", "At its size, the gap in r²SCAN+rVV10 is typically 20 to 40% too narrow, by our tests, and can be under half the real one.", "Its Ce comes out tetravalent, with no moment, which is doubtful in a compound without N, O, F or Cl: in our tests Ce was trivalent in all 30 such compounds that had a gap and a measured structure, though most of their formulas ask for that. So the real crystal, if it exists, may have moments on Ce, and then a narrower gap or none, whatever the method's usual error."]}, "run_times": {"this_property": ["r²SCAN single point, 2 runs (8 atoms): 9 s (48 k-points) and 13 s (168 k-points) on 4 vCPUs (Intel Xeon).", "r²SCAN single point with band energies (8 atoms, 96 k-points, bands at 181 k-points): 7 s on 16 vCPUs (Intel Xeon).", "r²SCAN single point with band energies (8 atoms, 96 k-points, bands at 23 k-points): 13 s on 4 vCPUs (Intel Xeon).", "r²SCAN+SOC single point with band energies (8 atoms, 60 k-points, with a search for the band edges over many further k-points): 19 s on 16 vCPUs (Intel Xeon).", "Together these used 9.3 vCPU-minutes."]}}